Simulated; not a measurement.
{"material": "amorphous SiO₂/largely crystalline HfO₂ with an oxide layer of 75% Tb and 25% Ti", "family": "dipole layers between amorphous silica and largely crystalline hafnia", "design": {"dopant": "Ti", "codopant": "Tb", "share": 75}, "added_cations_1e14_per_cm2": {"Tb": 5.44, "Ti": 1.81}, "method": "Learned potentials made this structure. NEP89 quenched the two films, and PET-MAD relaxed them, and then, with every mass set to 25 u, melted the middle of the stack at 5000 K, held it at 3200 K for 4.5 ps, cooled it to 1400 K in 9 ps and then to 100 K, and relaxed it. r²SCAN in our DFT code at 500 eV (PAW, Γ point, dipole correction) then relaxed it for up to 12 steps, towards 0.12 eV/Å. Atoms tagged 0 stayed where the potentials put them, and those tagged 2 moved as one body. The undoped stacks' and crystalline oxides' values were calculated beforehand in our DFT code, with the same PAW files. A threshold shift is the vacuum step of a blank, which is the same stack with a layer of HfO₂, less this stack's. The learned potential is poor for open 4f shells, so it melted Y in place of Tb, and only the DFT relaxation tells the two apart. There Tb is trivalent, with its 4f electrons held in the core, so their levels are left out of the gap.", "check_against_measurements": "This method missed its check: for six elements, differences between mean shifts were 0.32 V off, where 0.25 was allowed and predicting no change gives 0.44. That supports a large change's direction, and not its size. The other quantities are unchecked. No measured shift was compared for Tb. Measured with Ti alone, in other stacks: about +0.25 V for 1 nm of its oxide (Maeng et al., Applied Physics Letters 96, 082905, 2010).", "limits": "There is no silicon channel, gate metal or fixed charge, and the layer was put at the interface by hand. The potentials have no explicit long-range electrostatics. PET-MAD's energies favour large dipoles more than r²SCAN's do, so it probably exaggerates differences between layers. The slab's free faces can set its gap. The melt's height is fixed by an assumed volume for each oxide, which the added thickness mostly repeats.", "note": "This is one small glass. Its step scatters from glass to glass by 0.6 to 1.2 V, depending on the layer, so only the mean of many is a prediction. A state's shares are as our DFT code divides it among the atoms, and another division would give other shares.", "caution": "Some of these results are doubtful; see the notes after them.", "zero_of_the_shifts": "The blank only adds HfO₂ to HfO₂, which should shift nothing, yet its vacuum step lies 0.26 ± 0.05 V from that of the stack with no layer, for an unknown cause. So the zero of these shifts is unsure by about that much, and those from the blank were mostly more negative than the measured ones. This layer's mean shift is negative from the blank and positive from the stack with no layer, so the calculation doesn't show which way it moves a threshold.", "threshold_shift_of_all_cells_V": {"mean": -0.257, "standard_error": 0.068, "cells": 128, "mean_from_the_stack_with_no_layer": 0.008}, "r2SCAN": {"vacuum_step_hafnia_less_silica_eV": -0.247, "slab_gap_eV": 3.51, "highest_filled_state_shares": {"O": 0.95, "Si": 0.01, "Hf": 0.03, "Tb": 0.01, "Ti": 0.0}, "lowest_empty_state_shares": {"O": 0.2, "Si": 0.0, "Hf": 0.03, "Tb": 0.02, "Ti": 0.75}, "threshold_shift_V": -1.019, "largest_force_left_eV_per_angstrom": 0.049, "dopants": {"Tb": {"effective_coordination_number": 5.49, "oxygen_bond_angstrom": 2.289, "share_of_its_oxygens_on_Si": 0.46, "share_of_its_oxygens_on_Hf": 0.42}, "Ti": {"effective_coordination_number": 4.23, "oxygen_bond_angstrom": 1.873, "share_of_its_oxygens_on_Si": 0.22, "share_of_its_oxygens_on_Hf": 0.44}}, "Si_O_Si_bridges": 41, "oxygens_on_one_Si": 14, "O_O_bonds": 0}, "structure_from_the_learned_potentials": {"cell_angstrom": [10.5, 10.5, 29.0], "elements": "O O Si O O O O O O Si Si O Si Si Si O O O Si O O O Si O O O Si Si O O Si O O O Si O Si O O Si O O O O O Si O Si O Si Si O O Si Si Si O O O O O Si O O O O Si Si O O O O Hf O O Hf Hf O O Hf O O O Hf O O O O O O O O O Hf O O O Hf Hf O O Hf O Hf O O Hf O Hf O Hf O O O Hf O Hf Hf O O O O O Hf Hf O Hf Hf Hf Hf O O O O O O Hf O O O O Hf O O O Tb Tb O Tb Tb O O O Ti Ti O O O O O Tb O O Tb O", "tags": "011110111000001011111011111000010110111000100010011000110110111011010101211221211111222112112222112221111222212121111222221121121111112211222222111111111111111111111", "positions_angstrom": [[4.499, 5.243, 8.012], [2.032, 2.56, 9.596], [6.599, 4.656, 11.491], [8.985, 7.705, 16.561], [5.209, 4.595, 15.566], [5.368, 9.921, 7.842], [8.171, 4.829, 11.06], [8.096, 1.589, 11.044], [10.334, 6.406, 10.614], [0.792, 3.009, 8.662], [7.914, 2.068, 6.388], [8.447, 5.785, 8.521], [2.76, 0.124, 5.648], [0.438, 2.083, 5.878], [8.755, 6.053, 10.129], [2.792, 8.955, 5.234], [1.873, 8.272, 10.958], [9.847, 8.786, 11.617], [0.468, 7.583, 11.615], [7.926, 7.373, 10.607], [1.05, 7.32, 13.108], [0.823, 3.657, 5.493], [3.485, 8.259, 10.633], [5.901, 1.045, 9.823], [8.798, 7.097, 13.182], [6.096, 3.121, 11.5], [2.622, 3.3, 10.946], [3.788, 9.513, 8.035], [1.086, 4.467, 7.944], [6.609, 2.054, 5.383], [2.963, 7.455, 6.065], [3.898, 6.938, 9.911], [4.731, 3.863, 5.758], [7.739, 5.282, 17.9], [4.48, 5.472, 9.595], [4.02, 1.155, 5.229], [0.574, 3.546, 13.193], [6.07, 5.235, 12.883], [4.452, 8.7, 11.85], [8.201, 5.135, 7.064], [9.337, 1.757, 5.635], [6.716, 5.608, 6.495], [0.097, 1.051, 11.092], [8.079, 3.522, 7.092], [2.84, 0.066, 7.267], [6.01, 0.874, 8.257], [5.94, 5.404, 10.209], [5.057, 2.26, 5.915], [9.622, 5.495, 6.294], [9.577, 2.259, 11.058], [6.505, 1.605, 11.215], [3.342, 8.028, 7.542], [1.396, 0.926, 5.187], [5.08, 5.308, 6.483], [5.522, 5.678, 14.364], [8.274, 1.063, 16.39], [7.493, 1.018, 7.578], [3.268, 1.996, 11.661], [4.125, 6.526, 14.253], [1.676, 6.366, 6.082], [3.585, 4.432, 10.392], [5.629, 9.577, 12.699], [9.97, 3.078, 9.64], [4.261, 6.503, 5.684], [3.477, 9.581, 9.639], [0.518, 4.73, 14.29], [0.707, 5.04, 6.431], [8.37, 8.093, 12.015], [0.707, 1.94, 7.46], [1.483, 3.962, 11.866], [5.08, 1.998, 7.528], [5.764, 0.657, 12.317], [9.127, 4.646, 22.274], [7.0, 2.615, 18.866], [0.38, 2.074, 17.984], [3.876, 2.059, 23.379], [7.376, 2.06, 23.381], [2.111, 3.131, 16.445], [5.625, 6.008, 23.754], [9.376, 8.73, 18.374], [2.205, 10.175, 20.129], [3.347, 7.89, 18.511], [4.323, 10.493, 17.959], [7.053, 7.087, 16.736], [0.372, 8.782, 21.998], [9.128, 3.204, 23.803], [3.875, 8.782, 21.995], [1.216, 2.198, 13.908], [5.687, 10.374, 20.066], [3.88, 6.06, 21.795], [5.024, 9.442, 14.177], [7.107, 9.017, 12.416], [7.37, 8.78, 21.996], [9.12, 9.894, 22.281], [7.374, 6.062, 21.795], [9.121, 0.76, 23.753], [2.133, 5.144, 20.095], [0.176, 6.0, 19.698], [5.623, 9.898, 22.284], [7.38, 3.531, 21.987], [2.125, 3.201, 23.797], [0.478, 0.818, 19.6], [2.018, 2.166, 19.938], [4.989, 0.001, 15.977], [9.113, 7.306, 19.853], [0.376, 6.062, 21.794], [5.628, 4.648, 22.272], [5.624, 0.763, 23.76], [0.372, 7.305, 23.384], [9.255, 10.026, 20.099], [3.874, 7.306, 23.384], [0.615, 7.491, 18.41], [9.12, 8.45, 23.808], [5.597, 4.872, 20.076], [9.05, 3.469, 18.408], [0.256, 4.644, 18.22], [7.218, 6.359, 19.713], [0.374, 2.058, 23.378], [2.124, 6.006, 23.75], [3.878, 3.53, 21.985], [2.124, 0.759, 23.751], [0.372, 0.811, 21.794], [3.425, 5.052, 17.847], [7.596, 0.949, 19.672], [7.37, 7.306, 23.385], [4.066, 2.628, 18.589], [2.095, 3.524, 18.379], [2.124, 9.893, 22.279], [5.275, 8.756, 18.666], [3.999, 6.114, 19.584], [3.42, 3.674, 13.766], [9.548, 0.533, 15.581], [8.238, 0.179, 17.843], [5.586, 6.436, 18.066], [3.882, 0.811, 21.796], [2.124, 8.449, 23.806], [3.751, 1.001, 19.685], [8.992, 4.82, 20.155], [7.371, 0.812, 21.797], [0.376, 3.531, 21.983], [5.621, 8.452, 23.813], [2.128, 4.645, 22.272], [9.124, 6.008, 23.752], [5.626, 3.206, 23.798], [1.692, 7.167, 15.894], [1.08, 1.104, 16.062], [5.616, 4.017, 17.73], [5.458, 7.511, 20.267], [2.864, 8.422, 14.156], [10.14, 6.685, 14.764], [9.274, 2.08, 19.905], [5.71, 8.666, 16.654], [2.581, 9.597, 16.063], [1.942, 8.377, 17.35], [3.105, 1.984, 13.65], [6.744, 0.857, 15.838], [8.472, 2.661, 16.679], [0.618, 9.909, 17.887], [7.312, 8.234, 18.601], [2.444, 10.359, 13.162], [1.934, 0.244, 11.186], [6.782, 6.538, 14.914], [9.682, 3.125, 12.451], [2.857, 4.941, 15.481], [3.777, 1.358, 15.202]]}, "structure_after_r2SCAN": {"cell_angstrom": [10.5, 10.5, 29.0], "elements": "O O Si O O O O O O Si Si O Si Si Si O O O Si O O O Si O O O Si Si O O Si O O O Si O Si O O Si O O O O O Si O Si O Si Si O O Si Si Si O O O O O Si O O O O Si Si O O O O Hf O O Hf Hf O O Hf O O O Hf O O O O O O O O O Hf O O O Hf Hf O O Hf O Hf O O Hf O Hf O Hf O O O Hf O Hf Hf O O O O O Hf Hf O Hf Hf Hf Hf O O O O O O Hf O O O O Hf O O O Tb Tb O Tb Tb O O O Ti Ti O O O O O Tb O O Tb O", "tags": "011110111000001011111011111000010110111000100010011000110110111011010101211221211111222112112222112221111222212121111222221121121111112211222222111111111111111111111", "positions_angstrom": [[4.499, 5.243, 8.012], [2.079, 2.58, 9.533], [6.71, 4.589, 11.435], [9.206, 7.555, 16.494], [5.415, 4.482, 15.455], [5.368, 9.921, 7.842], [8.282, 4.782, 11.034], [8.16, 1.52, 11.004], [10.435, 6.341, 10.558], [0.792, 3.009, 8.662], [7.914, 2.068, 6.388], [8.447, 5.785, 8.521], [2.76, 0.124, 5.648], [0.438, 2.083, 5.878], [8.841, 6.017, 10.109], [2.792, 8.955, 5.234], [2.006, 8.151, 10.955], [10.017, 8.724, 11.588], [0.589, 7.47, 11.597], [8.043, 7.349, 10.593], [1.186, 7.184, 13.074], [0.823, 3.657, 5.493], [3.606, 8.215, 10.614], [5.922, 1.04, 9.822], [8.976, 7.015, 13.11], [6.198, 3.063, 11.528], [2.694, 3.23, 10.905], [3.788, 9.513, 8.035], [1.086, 4.467, 7.944], [6.609, 2.054, 5.383], [2.963, 7.455, 6.065], [4.081, 6.914, 9.905], [4.731, 3.863, 5.758], [7.977, 5.132, 17.805], [4.563, 5.413, 9.595], [4.02, 1.155, 5.229], [0.685, 3.42, 13.164], [6.188, 5.238, 12.785], [4.605, 8.672, 11.793], [8.201, 5.135, 7.064], [9.337, 1.757, 5.635], [6.716, 5.608, 6.495], [0.152, 1.0, 11.02], [8.079, 3.522, 7.092], [2.84, 0.066, 7.267], [6.01, 0.874, 8.257], [6.054, 5.26, 10.111], [5.057, 2.26, 5.915], [9.622, 5.495, 6.294], [9.633, 2.201, 11.047], [6.578, 1.551, 11.209], [3.342, 8.028, 7.542], [1.396, 0.926, 5.187], [5.08, 5.308, 6.483], [5.705, 5.607, 14.299], [8.464, 0.923, 16.29], [7.493, 1.018, 7.578], [3.328, 1.894, 11.577], [4.302, 6.436, 14.217], [1.676, 6.366, 6.082], [3.66, 4.402, 10.423], [5.777, 9.503, 12.67], [9.989, 3.062, 9.647], [4.261, 6.503, 5.684], [3.508, 9.549, 9.638], [0.659, 4.575, 14.288], [0.707, 5.04, 6.431], [8.527, 8.052, 11.995], [0.707, 1.94, 7.46], [1.553, 3.875, 11.834], [5.08, 1.998, 7.528], [5.867, 0.589, 12.313], [9.384, 4.45, 22.166], [7.249, 2.449, 18.798], [0.592, 1.915, 17.881], [4.132, 1.863, 23.271], [7.632, 1.864, 23.273], [2.343, 2.953, 16.348], [5.881, 5.812, 23.646], [9.599, 8.556, 18.296], [2.45, 9.997, 20.01], [3.586, 7.715, 18.43], [4.538, 10.336, 17.892], [7.267, 6.948, 16.665], [0.628, 8.586, 21.89], [9.385, 3.008, 23.695], [4.132, 8.585, 21.887], [1.371, 2.072, 13.813], [5.934, 10.199, 19.968], [4.136, 5.864, 21.687], [5.179, 9.299, 14.134], [7.274, 8.984, 12.405], [7.626, 8.584, 21.888], [9.376, 9.698, 22.173], [7.63, 5.866, 21.687], [9.377, 0.564, 23.645], [2.382, 4.951, 19.986], [0.426, 5.824, 19.597], [5.88, 9.702, 22.176], [7.636, 3.335, 21.879], [2.381, 3.005, 23.689], [0.711, 0.65, 19.498], [2.244, 1.99, 19.828], [5.168, -0.144, 15.92], [9.352, 7.117, 19.752], [0.632, 5.866, 21.686], [5.884, 4.452, 22.164], [5.88, 0.567, 23.652], [0.629, 7.109, 23.276], [9.499, 9.848, 19.991], [4.13, 7.11, 23.276], [0.871, 7.356, 18.372], [9.376, 8.254, 23.7], [5.844, 4.692, 19.959], [9.305, 3.291, 18.315], [0.504, 4.495, 18.099], [7.465, 6.185, 19.62], [0.63, 1.862, 23.27], [2.38, 5.81, 23.642], [4.134, 3.334, 21.877], [2.38, 0.563, 23.643], [0.628, 0.615, 21.686], [3.663, 4.885, 17.737], [7.835, 0.78, 19.577], [7.626, 7.109, 23.277], [4.306, 2.475, 18.515], [2.337, 3.348, 18.282], [2.38, 9.697, 22.171], [5.508, 8.595, 18.592], [4.247, 5.934, 19.486], [3.569, 3.589, 13.666], [9.727, 0.412, 15.449], [8.465, 0.028, 17.737], [5.813, 6.276, 17.971], [4.138, 0.615, 21.688], [2.38, 8.253, 23.698], [3.988, 0.838, 19.604], [9.26, 4.631, 20.046], [7.627, 0.615, 21.689], [0.632, 3.335, 21.875], [5.877, 8.256, 23.705], [2.384, 4.449, 22.164], [9.38, 5.812, 23.644], [5.883, 3.01, 23.69], [1.874, 7.056, 15.838], [1.286, 0.927, 15.944], [5.872, 3.846, 17.631], [5.704, 7.331, 20.173], [3.014, 8.283, 14.124], [10.297, 6.535, 14.733], [9.519, 1.901, 19.813], [5.939, 8.536, 16.587], [2.848, 9.463, 16.016], [2.169, 8.252, 17.31], [3.285, 1.897, 13.584], [6.923, 0.712, 15.762], [8.646, 2.524, 16.588], [0.84, 9.75, 17.765], [7.546, 8.073, 18.52], [2.541, 10.249, 13.193], [1.956, 0.115, 11.235], [6.98, 6.452, 14.829], [9.762, 3.026, 12.461], [3.051, 4.833, 15.446], [4.012, 1.239, 15.091]]}, "notes_on_the_results": {"known_limit": "Where our DFT code holds a lanthanide's 4f shell in the core, it uses pslibrary's PAW files with an added f projector. That projector was set by agreement with VASP, so a repeat in VASP isn't wholly independent. "}, "run_times": ["melt and quench of 2 cells with the learned potential PET-MAD, 64 runs (165 atoms): 2,053 to 5,616 s each on 4 vCPUs (AMD EPYC, Intel Xeon).", "r²SCAN relaxation in our DFT code, 128 runs (165 atoms): 130 to 933 s each on 16 vCPUs (AMD EPYC, Intel Xeon).", "HSE06 single point in our DFT code, 4 runs (165 atoms): 661 to 766 s each on 16 vCPUs (AMD EPYC)."]}